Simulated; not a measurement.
{"formula": "Rh3CuB2", "space_group": "C2/m", "property": "electric field gradients and quadrupole couplings", "method": {"name": "r²SCAN", "program": "dft", "known_error": "In our tests on 74 crystals, 83 quadrupole couplings of various elements lay typically 10% from the measured ones, and within 25% four times in five, though small ones can be far off."}, "notes": ["The gradients are for atoms at rest. Vzz is the tensor's principal value of largest size. A coupling is the size of eQVzz/h, for the isotope's tabulated quadrupole moment Q (Stone, IAEA, INDC(NDS)-0833, 2021). A site's number counts its element's sites in the structure's order."], "caution": "Some of these results are doubtful; see the notes after them.", "values": {"sites": {"Rh1": {"Vzz_1e21_V_per_m2": -1.53, "asymmetry": 0.65}, "Rh2": {"Vzz_1e21_V_per_m2": 1.48, "asymmetry": 0.83}, "Rh3": {"Vzz_1e21_V_per_m2": -2.58, "asymmetry": 0.05}, "Cu": {"Vzz_1e21_V_per_m2": 0.35, "asymmetry": 0.82, "Vzz_axis": "along b", "isotope": "63Cu", "quadrupole_coupling_size_MHz": 1.85, "highest_NQR_line_MHz": 1.03}, "B1": {"Vzz_1e21_V_per_m2": -0.34, "asymmetry": 0.84, "isotope": "11B", "quadrupole_coupling_size_MHz": 0.337, "highest_NQR_line_MHz": 0.187}, "B2": {"Vzz_1e21_V_per_m2": -0.9, "asymmetry": 0.46, "isotope": "11B", "quadrupole_coupling_size_MHz": 0.882, "highest_NQR_line_MHz": 0.457}}}, "structure": {"cell": {"a": 10.657, "b": 2.824, "c": 8.889, "beta": 100.86}, "sites": [["Rh", "4i", 0.0089, 0, 0.1675], ["Rh", "4i", 0.1198, 0, 0.4679], ["Rh", "4i", 0.2905, 0, 0.2539], ["Cu", "4i", 0.3396, 0, 0.9743], ["B", "4i", 0.3484, 0, 0.7125], ["B", "4i", 0.4819, 0, 0.3507]], "relaxed_in": "r²SCAN", "starting_structure": "a calculated one, made by putting other elements into a structure from the Materials Project or the Crystallography Open Database and relaxing it with the learned potential PET-OMat"}, "ground_state": {"method": "r²SCAN", "program": "dft", "energy_above_hull_meV_per_atom": 72, "magnetic_order": "none"}, "notes_on_the_results": {"notes": ["At Cu, a coarser mesh of k-points changes the gradient by 9%.", "By Löwdin's projections, Cu's d orbitals hold 9.73 electrons, and dxy + dx²−y² − (dxz + dyz)/2 − dz² is −0.02, with z along the axis of Vzz. These counts move charge from anions to cations, so they compare only between sites with like neighbours, and to about 0.03 electron. A positive imbalance makes Vzz more positive, but uneven p orbitals, which aren't counted, often outweigh it.", "At Rh1, Rh2, Rh3, B1 and B2, a coarser mesh of k-points may change the gradient by up to a quarter, or by 0.04 × 10²¹ V/m² where it is small.", "Where the asymmetry is near 1, Vzz's sign and axis say little."]}, "run_times": {"this_property": ["r²SCAN single point with electric field gradients, 2 runs (12 atoms): 28 s (750 k-points) and 47 s (1,620 k-points) on 16 vCPUs (Intel Xeon).", "r²SCAN single point (12 atoms, 750 k-points): 10 s on 16 vCPUs (AMD EPYC).", "Together these used 23 vCPU-minutes."]}}